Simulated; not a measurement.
{"formula": "Tl2Au2ThTe4", "space_group": "C2/m", "property": "relaxed structure and formation energy", "method": {"name": "r²SCAN+rVV10", "program": "our DFT code"}, "notes": ["The values with spin–orbit coupling rest on a further run, with no atom moved. All the others leave it out. In our tests on ThN and ThTe, the coupling raised the formation energy by 0.01 eV per atom in our DFT code, but by 0.06 and 0.03 in VASP.", "The hull is built from a list of measured and predicted phases of these elements, in the same method. Most of those were relaxed by a learned potential and then loosely by DFT, which in a few left the potential's cell as it was.", "In our tests the cohesive energies of 22 transition metals missed by 0.4 eV per atom on average, and a compound carries its elements' errors in proportion.", "In our tests the cohesive energies of Th to Cm missed by up to 1 eV per atom.", "Without spin–orbit coupling, which lowers free atoms of Tl, Pb, Bi and Po, the cohesive energy is too high.", "A label such as Te1 counts that element's sites, in the structure's order.", "The formation energy is relative to hcp Tl, fcc Au, fcc Th and trigonal Te.", "Our list of phases has no other structure of this formula, so none was compared.", "Thorium has no stable isotope, so this crystal is radioactive.", "Without spin–orbit coupling, a narrow gap in r²SCAN+rVV10 of a compound of Sb, Te, Hg or Tl can be too wide as well as too narrow.", "With spin–orbit coupling a gap in r²SCAN+rVV10 is usually too narrow, so it needn't be nearer the real one than the gap without."], "values": {"formation_energy_eV_per_atom": -0.614, "energy_above_hull_meV_per_atom": 36, "cohesive_energy_eV_per_atom": 3.8, "band_gap_eV": 0.71, "gap_is_direct": true, "least_direct_gap_eV": 0.71, "density_g_per_cm3": 9.23, "volume_Å3_per_atom": 30.87, "magnetic_order": "none", "formation_energy_with_spin_orbit_eV_per_atom": -0.576, "band_gap_with_spin_orbit_eV": 0.57, "least_direct_gap_with_spin_orbit_eV": 0.65, "dimensions_of_bonding": 3, "is_polar": false, "nearest_neighbours_Å": {"Au–Te": 2.74, "Th–Te": 3.14, "Tl–Te": 3.35}, "neighbours": {"Tl": "7 Te at 3.35 to 3.69 Å", "Au": "4 Te (1 at 2.74, 2 at 2.81 and 1 at 3.02 Å), 2 Au at 3.17 Å and 2 Th at 3.56 Å [AuTe₄ tetrahedron, uneven bonds, angles 96 to 115°]", "Th": "6 Te (2 at 3.14 and 4 at 3.15 Å) and 4 Au at 3.56 Å [ThTe₆ octahedron, angles 84 to 96°]", "Te1": "3 Au (2 at 2.81 and 1 at 3.02 Å), 1 Th at 3.14 Å and 3 Tl (2 at 3.35 and 1 at 3.61 Å)", "Te2": "1 Au at 2.74 Å, 2 Th at 3.15 Å and 4 Tl (2 at 3.51 and 2 at 3.69 Å)"}, "shortest_distances_of_other_pairs_Å": {"Tl–Au": 3.78, "Tl–Tl": 3.97}, "lowest_mixture_of_other_formulas": [{"formula": "TlAuThTe3", "space_group": "Cmcm", "share_of_atoms": 0.667, "formation_energy_eV_per_atom": -0.871, "structure_is_from": "our own calculations"}, {"formula": "Tl2Au4Te3", "space_group": "Pmmn", "share_of_atoms": 0.222, "formation_energy_eV_per_atom": -0.164, "structure_is_by_analogy": true}, {"formula": "Tl5Te3", "space_group": "I4/mcm", "share_of_atoms": 0.099, "formation_energy_eV_per_atom": -0.338, "structure_is_from": "the Materials Project"}, {"formula": "Au", "share_of_atoms": 0.012}], "energy_above_that_mixture_meV_per_atom": 36}, "structure": {"cell": {"a": 15.704, "b": 4.42, "c": 8.512, "beta": 109.84}, "sites": [["Tl", "4i", 0.1342, 0, 0.5778], ["Au", "4i", 0.3221, 0, 0.9979], ["Th", "2a", 0, 0, 0], ["Te", "4i", 0.2061, 0, 0.2172], ["Te", "4i", 0.4852, 0, 0.2531]], "relaxed_in": "r²SCAN+rVV10", "before_relaxation": {"source": "a calculated one from the Alexandria database", "space_group": "C2/m", "cell": {"a": 16.033, "b": 4.5, "c": 8.544, "beta": 109.05}, "sites": [["Tl", "4i", 0.1376, 0, 0.5901], ["Au", "4i", 0.3335, 0, 0.9979], ["Th", "2a", 0, 0, 0], ["Te", "4i", 0.2035, 0, 0.2079], ["Te", "4i", 0.4893, 0, 0.2566]]}}, "notes_on_the_results": {"notes": ["DFT reaches this structure both by itself and after a learned potential has taken the relaxation's first steps. No distortion of lower symmetry was looked for, except any that an order of spins or orbitals brings, so the crystal may be unstable against one.", "Through its 7 Te, Tl shares faces with 3 Tl and 1 Th, edges with 4 Tl, 3 Au and 1 Th, and corners with 7 Au and 6 Th. Through its 4 Te, Au shares edges with 3 Tl, 2 Au and 2 Th, and corners with 7 Tl, 2 Au (Au–Te–Au 104°) and 1 Th. Through its 6 Te, Th shares faces with 2 Tl, edges with 2 Tl, 4 Au and 2 Th, and corners with 12 Tl and 2 Au.", "No moments survive from a start with parallel spins.", "The band gap is direct, at Γ.", "Spin–orbit coupling changes the gap by at most a third, and on average narrows the direct gaps by under a third of the least one, so the bands are taken not to be inverted by it."], "on_the_method": {"known_error": "On compounds with a large volume per atom in our tests, it missed measured formation enthalpies by 0.06 eV per atom and volumes by 1.7% on average. Its competing phases and elements may have used any of our builds. Put on one zero, their energies agreed within 0.13 meV per atom in nine of ten, but about one magnetic run in fifty ended in another state."}}, "run_times": {"relaxation_and_ground_state": ["The learned potential PET-MAD, first guess at the structure, which DFT may not use (9 atoms): 18 s on 4 vCPUs (AMD EPYC).", "Our DFT code, r²SCAN+rVV10 single point, 3 runs (9 atoms): from 12 s (48 k-points) to 25 s (36 k-points, spin-polarised) on 4 vCPUs (Intel Xeon), summing to 59 s.", "Our DFT code, r²SCAN+rVV10 single point, 2 runs (9 atoms, 192 k-points): 13 to 15 s each on 16 vCPUs (Intel Xeon).", "Our DFT code, r²SCAN+rVV10 relaxation, 4 runs (9 atoms): from 8 s (36 k-points, 5 steps) to 23 s (80 k-points, 9 steps) on 16 vCPUs (Intel Xeon), summing to 61 s.", "Our DFT code, r²SCAN+rVV10 single point with band energies (9 atoms, 96 k-points, bands at 141 k-points): 29 s on 16 vCPUs (Intel Xeon).", "Our DFT code, r²SCAN+rVV10 single point with band energies (9 atoms, 96 k-points, bands at 13 k-points): 21 s on 4 vCPUs (Intel Xeon).", "Our DFT code, r²SCAN+rVV10+SOC single point with band energies, 2 runs (9 atoms, 48 k-points): 16 s (bands at 11 k-points) and 46 s (with a search for the band edges over many further k-points) on 16 vCPUs (Intel Xeon).", "Together these used 55 vCPU-minutes."]}}